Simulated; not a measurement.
{"formula": "Ba5Al2As6", "space_group": "Pbam", "property": "band gap", "method": {"name": "HSE06, without phonons or spin–orbit coupling, but for the values that name the coupling", "program": "dft", "known_error": "In our tests on 27 semiconductors to which it gave under 1 eV, HSE06 missed the measured gap by 0.2 eV on average."}, "notes": ["HSE06's band edges were sought on its k-mesh, at points where the ground state's bands lie at or near their edges, and where its own levels pointed to a narrower gap. So a place that symmetry doesn't fix is usually taken from those bands, and is only rough.", "Coordinates of k are in the reciprocal axes of the conventional cell."], "values": {"band_gap_eV": 0.66, "gap_type": "direct", "valence_top_at": "near k = (0, 0.44, 0)", "conduction_bottom_at": "near k = (0, 0.44, 0)", "least_direct_gap_eV": 0.66, "band_gap_with_spin_orbit_eV": 0.64}, "structure": {"cell": {"a": 12.706, "b": 14.295, "c": 4.393}, "sites": [["Ba", "2a", 0, 0, 0], ["Ba", "4g", 0.0866, 0.2559, 0], ["Ba", "4g", 0.1746, 0.5084, 0], ["Al", "4h", 0.1766, 0.7046, 0.5], ["As", "4g", 0.1608, 0.7996, 0], ["As", "4h", 0.0021, 0.412, 0.5], ["As", "4h", 0.1648, 0.102, 0.5]], "relaxed_in": "r²SCAN+rVV10", "starting_structure": "a calculated one from the Alexandria database"}, "ground_state": {"method": "r²SCAN+rVV10", "program": "dft", "energy_above_hull_meV_per_atom": 66, "band_gap_eV": 0.35, "magnetic_order": "none"}, "notes_on_the_results": {"notes": ["The gap with spin–orbit coupling is HSE06's, less the 0.02 eV that the coupling takes from the gap in r²SCAN on this structure."]}, "run_times": {"this_property": ["HSE06 single point with band energies (26 atoms, 10 k-points, bands at 9 k-points): 86 s on 32 vCPUs (Intel Xeon).", "r²SCAN single point (26 atoms, 12 k-points): 37 s on 4 vCPUs (Intel Xeon).", "r²SCAN single point (26 atoms, 60 k-points): 20 s on 16 vCPUs (Intel Xeon).", "r²SCAN single point with band energies, 3 runs (26 atoms, 32 k-points): from 9 s (bands at 7 k-points) to 68 s (bands at 70 k-points) on 16 vCPUs, summing to 87 s.", "r²SCAN+SOC single point with band energies (26 atoms, 20 k-points, with a search for the band edges over many further k-points): 49 s on 16 vCPUs (Intel Xeon).", "Together these used 90 vCPU-minutes.", "Of these, the runs added for a study of the band edges with spin–orbit coupling (methods run: r²SCAN, r²SCAN+SOC) used 44 vCPU-minutes.", "A calculation may also rest on runs that weren't added for it."]}}